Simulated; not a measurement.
{"formula": "NaAgMn2Cl6", "space_group": "R3", "property": "relaxed structure and formation energy", "method": {"name": "r²SCAN+U (U = 1.7 eV on Mn)", "program": "dft", "known_error": "On oxides and halides with a U in our tests, it missed measured formation enthalpies by 0.03 eV per atom and volumes by 1% on average. Its competing phases and elements may have used any of our builds. Put on one zero, their energies agreed within 0.13 meV per atom in nine of ten, but about one magnetic run in fifty ended in another state."}, "notes": ["A learned potential took the relaxation's first steps, and DFT finished it. No distortion of lower symmetry was looked for, except any that an order of spins or orbitals brings, so the crystal may be unstable against one.", "The hull is built from a list of measured and predicted phases of these elements, in the same method. Most of those were relaxed by a learned potential and then loosely by DFT, which in a few left the potential's cell as it was.", "The energies of the metals with a U, and of O₂, F₂ and Cl₂, each have a shift that is fitted to measured formation enthalpies.", "A label such as Mn1 counts that element's sites, in the structure's order.", "The formation energy is relative to bcc Na, fcc Ag, Mn's fitted energy and Cl₂'s fitted energy.", "Our list of phases has no other structure of this formula, so none was compared.", "In our tests on five chlorides and bromides, the gap in r²SCAN with a U was up to 1.5 eV too narrow.", "r²SCAN+U can choose the wrong magnetic order, or give one to a crystal that really has none."], "values": {"formation_energy_eV_per_atom": -1.507, "energy_above_hull_meV_per_atom": 20, "band_gap_eV": 3.86, "gap_is_direct": false, "least_direct_gap_eV": 3.93, "density_g_per_cm3": 3.31, "volume_Å3_per_atom": 22.72, "magnetic_order": "ferrimagnetic", "kind_of_order_is_decided_in_this_method": true, "net_moment_μB_per_formula_unit": 0.0, "dimensions_of_bonding": 3, "is_polar": true, "nearest_neighbours_Å": {"Mn–Cl": 2.51, "Ag–Cl": 2.64, "Na–Cl": 2.71}, "neighbours": {"Na": "6 Cl (3 at 2.71 and 3 at 2.86 Å) [NaCl₆ octahedron, angles 77 to 108°]", "Ag": "6 Cl (3 at 2.64 and 3 at 2.98 Å) [AgCl₆ octahedron, uneven bonds, angles 73 to 112°]", "Mn1": "6 Cl (3 at 2.51 and 3 at 2.62 Å) [MnCl₆ octahedron, angles 86 to 96°]", "Mn2": "6 Cl (3 at 2.54 and 3 at 2.58 Å) [MnCl₆ octahedron, angles 87 to 94°]", "Cl1": "2 Mn at 2.54 and 2.62 Å, 1 Ag at 2.64 Å and 1 Na at 2.86 Å", "Cl2": "2 Mn at 2.51 and 2.58 Å, 1 Na at 2.71 Å and 1 Ag at 2.98 Å"}, "shortest_distances_of_other_pairs_Å": {"Na–Mn": 3.6, "Ag–Mn": 3.73}, "lowest_mixture_of_other_formulas": [{"formula": "Na2Mn3Cl8", "space_group": "R-3m", "share_of_atoms": 0.65, "formation_energy_eV_per_atom": -1.778, "structure_is_from": "the Materials Project"}, {"formula": "AgCl", "space_group": "Fm-3m", "share_of_atoms": 0.2, "formation_energy_eV_per_atom": -0.63, "structure_is_from": "the Materials Project"}, {"formula": "MnCl2", "space_group": "R-3m", "share_of_atoms": 0.15, "formation_energy_eV_per_atom": -1.637, "structure_is_from": "the Materials Project"}], "energy_above_that_mixture_meV_per_atom": 20}, "structure": {"cell": {"a": 6.692, "c": 17.576}, "sites": [["Na", "3a", 0, 0, 0], ["Ag", "3a", 0, 0, 0.4892], ["Mn", "3a", 0, 0, 0.205], ["Mn", "3a", 0, 0, 0.7015], ["Cl", "9b", 0.048, 0.3415, 0.7796], ["Cl", "9b", 0.0501, 0.7076, 0.2791]], "relaxed_in": "r²SCAN+U (U = 1.7 eV on Mn)", "before_relaxation": {"source": "a calculated one from the Alexandria database", "space_group": "R3", "cell": {"a": 6.725, "c": 17.632}, "sites": [["Na", "3a", 0, 0, 0], ["Ag", "3a", 0, 0, 0.4888], ["Mn", "3a", 0, 0, 0.2082], ["Mn", "3a", 0, 0, 0.7043], ["Cl", "9b", 0.0501, 0.3402, 0.782], ["Cl", "9b", 0.0549, 0.7136, 0.2816]]}}, "notes_on_the_results": {"notes": ["Through its 6 Cl, Na shares a face with 1 Mn, edges with 3 Mn, and corners with 6 Ag and 3 Mn. Through its 6 Cl, Ag shares a face with 1 Mn, edges with 3 Mn, and corners with 6 Na and 3 Mn. Through its 6 Cl, Mn1 shares a face with 1 Na, edges with 3 Ag, and corners with 3 Na and 6 Mn (Mn–Cl–Mn 142°). Through its 6 Cl, Mn2 shares a face with 1 Ag, edges with 3 Na, and corners with 3 Ag and 6 Mn (Mn–Cl–Mn 142°).", "Its opposed Mn moments are equal, as in an antiferromagnet, and it counts as ferrimagnetic only because no symmetry relates their sites.", "Occupations of the d shells' natural orbitals, out of 1 for each spin, with U = 1.7 eV on Mn: Mn1, majority 1.00 × 3, 0.99 × 2 and minority 0.09 × 2, 0.02 × 3; Mn2, majority 1.00 × 3, 0.99 × 2 and minority 0.09 × 2, 0.02 × 3.", "The band gap is indirect, from a point near k = (0, 0, 0.7) to Γ. At their nearest, the two edges' k-points lie 0.25 Å⁻¹ apart. Both edges of the gap belong to the spin of the negative moments. The least direct gap within one spin lies at Γ. Here k is in the reciprocal axes of the conventional cell."]}, "run_times": {"relaxation_and_ground_state": ["The learned potential PET-OMat, first guess at the structure, which DFT may not use (10 atoms): 6 s on 4 vCPUs (AMD EPYC).", "r²SCAN+U single point, 6 runs (spin-polarised): from 9 s (10 atoms, 50 k-points, light settings) to 31 s (20 atoms, 25 k-points, light settings) on 4 vCPUs (Intel Xeon), summing to 2.0 min.", "r²SCAN+U single point, 6 runs (spin-polarised): from 8 s to 31 s (both of those: 20 atoms, 32 k-points, light settings) on 16 vCPUs, summing to 1.8 min.", "r²SCAN+U relaxation (10 atoms, 50 k-points, spin-polarised, 5 steps): 11 s on 16 vCPUs (Intel Xeon).", "r²SCAN+U single point with band energies, 3 runs (10 atoms, 6×6×6 k-mesh, spin-polarised): from 12 s (bands at 10 k-points) to 19 s (bands at 41 k-points) on 16 vCPUs, summing to 44 s.", "Together these used 51 vCPU-minutes."]}}